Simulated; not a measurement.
{"formula": "La2Sc2O5", "space_group": "Imma", "property": "surface energy and work function", "of": {"face": "(1 1 0)", "terminations": ["LaO, with O at 0.49 Å beneath it as cut", "ScO, with LaO at 0.68 Å beneath it as cut"]}, "method": {"name": "r²SCAN on a slab", "program": "dft", "known_error": "In our r²SCAN tests, work functions were 0.2 eV too low on average and up to 0.7 (37 faces of 16 crystals), and five elements' mean surface energies within 21% of measurement; compounds' are untested."}, "notes": ["The surface stress is rough: in our test on one face of a metal, it went from 0.8 to 1.9 N/m with the mesh and the thickness.", "The cut breaks 16.4 La–O (2.52 to 2.90 Å) and 8.2 Sc–O (2.08 to 2.10 Å) bonds per nm², for the two new faces together.", "The slab's two sides differ, so its energy and stress are their means, and any pair of numbers is in the order of the terminations.", "The slab is bare and stoichiometric. A learned potential (PET-OMat) chose its cut and starting positions, from which r²SCAN relaxed it, with its middle held. A reconstruction may have been missed, and no other thickness was tried."], "caution": "Some of these results are doubtful; see the notes after them.", "structure": {"cell": {"a": 5.679, "b": 16.075, "c": 5.738}, "sites": [["La", "8h", 0, 0.1278, 0.4915], ["Sc", "4a", 0, 0, 0], ["Sc", "4e", 0, 0.25, 0.9809], ["O", "4c", 0.25, 0.25, 0.25], ["O", "8g", 0.25, 0.0313, 0.25], ["O", "8h", 0, 0.1257, 0.9067]], "relaxed_in": "r²SCAN", "starting_structure": "a calculated one from the Alexandria database", "slab": {"atoms": 36, "thickness_A": 10.7, "surface_cell": {"a": 5.74, "b": 8.99, "gamma": 108.6}}}, "values": {"mean_surface_energy_J_per_m2": 1.29, "work_function_eV": [2.6, 3.32], "mean_tensile_surface_stress_averaged_over_directions_N_per_m": 0.5, "outer_atoms_move_out_from_slab_middle_A": [{"O": -1.45, "La": 0.17}, {"O": -0.47, "Sc": -0.12}]}, "ground_state": {"method": "r²SCAN", "program": "dft", "energy_above_hull_meV_per_atom": 88, "magnetic_order": "none"}, "notes_on_the_results": {"notes": ["Relaxing moves O atoms by up to 1.9 Å, so the values are of a face that has rearranged, and may no longer end as it was cut.", "Another cut of this face gives 1.21 J/m².", "The remaining notes are on the crystal's structure and ground state.", "The ground state's bands, in r²SCAN, touch or overlap only slightly, and that functional can close a real gap."]}, "run_times": {"this_property": ["The learned potential PET-OMat, first guess at the structure, which DFT may not use (18 atoms): 8 s on 4 vCPUs (AMD EPYC).", "The learned potential PET-OMat, screening and relaxations of candidate slabs, 4 runs (at most 112 atoms): from 2.8 min (1 face) to 12 min (14 faces) on 16 vCPUs (AMD EPYC), summing to 22 min.", "r²SCAN relaxation in a fixed cell, 5 runs (cell with vacuum): from 84 s (54 atoms, 25 k-points, 7 steps) to 4.2 min (72 atoms, 21 k-points, 9 steps) on 16 vCPUs, summing to 16 min.", "r²SCAN single point, 2 runs: 78 s (18 atoms, 833 k-points) and 11 min (54 atoms, 49 k-points, cell with vacuum) on 4 vCPUs.", "r²SCAN single point, 8 runs: from 67 s (36 atoms, 420 k-points) to 4.8 min (72 atoms, 35 k-points, cell with vacuum) on 16 vCPUs, summing to 17 min.", "r²SCAN single point with band energies (54 atoms, 49 k-points, bands at 13 k-points, cell with vacuum): 6 s on one H100 GPU.", "Together these used 16 vCPU-hours and 6 s of an H100.", "These runs were for 5 cuts of its faces together."]}}